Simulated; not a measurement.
{"formula": "LaGaOS2", "space_group": "Pbcm", "property": "point defect", "of": {"defect": "O on S's site", "site": ["S", "4d", 0.3427, 0.5096, 0.25]}, "method": {"name": "HSE06 supercell at one k-point, with the atoms held where r²SCAN left them after a search in PBEsol, and corrected for its size", "program": "VASP 6.6.1, with our DFT code for the band gap and the permittivities, and pydefect 0.10.1 for the correction"}, "notes": ["An electron that might trap itself beside it wasn't sought.", "The remaining notes are on the crystal's structure and ground state.", "A real form can lie above another if it is made at high pressure or temperature. DFT can also misrank two forms, as r²SCAN puts rutile above anatase, and hcp Co above bcc.", "The gap in r²SCAN is typically 20 to 30% too narrow, by our tests."], "caution": "Some of these results are doubtful; see the notes after them.", "values": {"stable_charges": null, "transition_levels": null}, "structure": {"cell": {"a": 5.791, "b": 11.51, "c": 5.574}, "sites": [["La", "4d", 0.1501, 0.1075, 0.25], ["Ga", "4d", 0.4815, 0.8351, 0.25], ["O", "4c", 0.3758, 0.25, 0], ["S", "4d", 0.0999, 0.8452, 0.25], ["S", "4d", 0.3427, 0.5096, 0.25]], "relaxed_in": "r²SCAN", "starting_structure": "a calculated one from the Materials Project"}, "ground_state": {"method": "r²SCAN", "program": "our DFT code", "energy_above_hull_meV_per_atom": 13, "magnetic_order": "none"}, "notes_on_the_results": {"notes": ["Charges from +2 to −2 were calculated, in a supercell of 80 atoms whose images lie 11.6 Å apart. There, at one mean-value k-point, away from Γ, VASP relaxed 20 defect structures with PBEsol, and then, with r²SCAN, the best at each charge that the defect held. A relaxation stops, often at its first step in the second functional, once it is predicted to gain under 4 meV more in the first or 8 meV in the second, and that gain is counted. One that runs out of steps may have up to 50 meV left. The size correction (after Kumagai and Oba) uses a static permittivity of 16 to 33 by axis. Of two sites it is on the one that is lowest at a charge of 0, by 0.03 eV in PBEsol. Its other charges were started only there, and on another site its levels may differ.", "VASP then ran HSE06 on four of the defect's structures and on the perfect cell, with the atoms held. Those are the states that were stable in r²SCAN or might become so, and the hybrid hasn't tested any other charge. The valence-band top is the perfect cell's highest level, moved by r²SCAN's step from its k-point to the true top, and the gap of 3.0 eV is HSE06's by our DFT code.", "Its levels in HSE06 aren't settled, since the study in r²SCAN, with self-interaction taken out, traps a hole on it, and the hybrid binds it less than that study does, and by under 0.6 eV if at all, on a structure from that study.", "Counting from the valence-band top, the study from r²SCAN's energies, in the same gap, has (+1/0) at 0.33 eV; (0/−2) at 2.62 eV. That study's energy at a charge of +1 isn't plain r²SCAN's, whose self-interaction tends to spread a carrier. The trapped hole's energy is taken from its orbital, as calculated in the same structure without that carrier. Not all of that study's levels are settled.", "These further numbers aren't settled. By HSE06's own states, at +1, 0, −1 and −2, (+1/0) lies 0.17 eV above the valence-band top, and (0/−2) lies 0.38 eV below the conduction-band bottom.", "The remaining notes are on the crystal's structure and ground state.", "The crystal lies 13 meV per atom above another structure of this formula, one built by analogy with a form of LaGaOSe₂, in space group Pca2_1."], "on_the_method": {"known_error": "This sort of defect wasn't checked systematically, but donors' levels deeper than 0.1 eV were 0.3 eV from measured ones on average, and anion vacancies' 0.5 eV."}}, "run_times": {"this_property": ["Our DFT code, r²SCAN single point (20 atoms, 24 k-points): 19 s on 4 vCPUs (Intel Xeon).", "Our DFT code, HSE06 single point with band energies (20 atoms, 24 k-points, bands at 3 k-points): 2.1 min on 16 vCPUs (AMD EPYC).", "Our DFT code, r²SCAN single point with band energies (20 atoms, 64 k-points, bands at 4 k-points): 35 s on 4 vCPUs (Intel Xeon).", "Our DFT code, r²SCAN DFPT Γ-point phonons, permittivity and Born charges with their ground state (20 atoms, 48 k-points, further k-points of its own for the field's response): 75 s on 16 vCPUs (AMD EPYC).", "pydefect, finite-size charge corrections, 34 runs: 2 to 5 s each on 4 vCPUs, summing to 95 s.", "Its runs, timed or not, include those on the perfect crystal, and the semilocal search for the defect's structures."]}}